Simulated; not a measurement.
{"formula": "C18H22MgO14", "space_group": "P-1", "property": "effective masses", "method": {"name": "r²SCAN+rVV10 without spin–orbit coupling or phonons, as the bare bands' conductivity masses, averaged over each edge's carriers at 300 K", "program": "The DFT code and BoltzTraP2 26.3.1"}, "notes": ["A carrier's mass is the harmonic mean over directions.", "The distance to the next band is the least at one k-point, among the states within 0.1 eV of the edge.", "A density-of-states mass gives the effective density of states at 300 K, and can lie under the conductivity mass where a band isn't parabolic.", "Values are capped at 50 mₑ. A heavier mass is only rough, and the interpolation's noise can make it far too light.", "Coordinates of k are in the reciprocal axes of the conventional cell.", "The remaining notes are on the crystal's structure and ground state.", "In a crystal of molecules, the gap in r²SCAN+rVV10 was typically 35 to 45% narrower than by G₀W₀ in our tests."], "caution": "Some of these results are doubtful; see the notes after them.", "values": {"electron_mass_mₑ": 2.8, "electron_masses_by_direction_mₑ": {"at 16° from a": 1.7, "at 17° from the normal to the ac plane": 2.1, "normal to the ab plane": "over 50"}, "electron_density_of_states_mass_mₑ": 2.6, "effective_density_of_conduction_states_at_300_K_per_cm3": 1e+20, "conduction_bottom_at": "zone-boundary point k = (0.5, −0.5, 0)", "distance_to_the_next_conduction_band_eV": 0.16, "hole_mass_mₑ": 6.4, "hole_masses_by_direction_mₑ": {"at 4° from a": 2.7, "at 4° from the normal to the ac plane": 10, "normal to the ab plane": "over 50"}, "hole_density_of_states_mass_mₑ": 5.0, "effective_density_of_valence_states_at_300_K_per_cm3": 2.8e+20, "valence_top_at": "zone-boundary point k = (0.5, 0, −0.5)", "distance_to_the_next_valence_band_eV": 0.08}, "structure": {"cell": {"a": 4.832, "b": 5.507, "c": 18.069, "alpha": 92.16, "beta": 93.29, "gamma": 94.36}, "sites": [["Mg", "1a", 0, 0, 0], ["H", "2i", 0.1434, 0.271, 0.678], ["H", "2i", 0.1608, 0.4249, 0.419], ["H", "2i", 0.1359, 0.6339, 0.7463], ["H", "2i", 0.1924, 0.7734, 0.2237], ["H", "2i", 0.2152, 0.7274, 0.1023], ["H", "2i", 0.2455, 0.3811, 0.0493], ["H", "2i", 0.3815, 0.8183, 0.484], ["H", "2i", 0.4339, 0.9587, 0.1016], ["H", "2i", 0.3872, 0.4919, 0.8026], ["H", "2i", 0.4464, 0.2852, 0.989], ["H", "2i", 0.494, 0.4761, 0.3225], ["C", "2i", 0.0032, 0.1087, 0.6793], ["C", "2i", 0.0156, 0.9255, 0.6242], ["C", "2i", 0.1075, 0.6942, 0.8631], ["C", "2i", 0.1673, 0.2833, 0.3759], ["C", "2i", 0.1828, 0.9164, 0.2662], ["C", "2i", 0.2252, 0.9605, 0.5689], ["C", "2i", 0.2768, 0.6576, 0.796], ["C", "2i", 0.3563, 0.3115, 0.3211], ["C", "2i", 0.3619, 0.1281, 0.2657], ["O", "2i", 0.1101, 0.4448, 0.134], ["O", "2i", 0.1951, 0.8586, 0.9109], ["O", "2i", 0.2253, 0.7826, 0.5186], ["O", "2i", 0.2543, 0.3123, -0.0017], ["O", "2i", 0.2937, 0.855, 0.0716], ["O", "2i", 0.3883, 0.1454, 0.571], ["O", "2i", 0.4678, 0.8642, 0.7913]], "relaxed_in": "r²SCAN+rVV10", "starting_structure": "a measured one from the Crystallography Open Database"}, "ground_state": {"method": "r²SCAN+rVV10", "program": "dft", "energy_above_hull_meV_per_atom": 151, "magnetic_order": "none"}, "notes_on_the_results": {"notes": ["Electrons, whose edge lies at the zone-boundary point k = (0.5, −0.5, 0): 1.69 mₑ at 16° from a, 2.08 at 17° from the normal to the ac plane and 35000 normal to the ab plane, with a harmonic mean of 2.80. Their density-of-states mass, with all bands and valleys, is 2.59 mₑ. At the edge's own wavevector, the next band lies 0.23 eV higher. Among the states within 0.1 eV of the edge, that vertical distance falls to about 0.16 eV.", "Holes, whose edge lies at the zone-boundary point k = (0.5, 0, −0.5): 2.71 mₑ at 4° from a, 10.0 at 4° from the normal to the ac plane and 41000 normal to the ab plane, with a harmonic mean of 6.40. Their density-of-states mass, with all bands and valleys, is 5.04 mₑ. At the edge's own wavevector, the next band lies 0.08 eV lower. Among the states within 0.1 eV of the edge, that vertical distance is no smaller.", "The remaining notes are on the crystal's structure and ground state.", "Its volume ends 8% smaller than in the measured structure from which it began. The calculation leaves out thermal and zero-point expansion."], "on_the_method": {"known_error": "We have no test on crystals of molecules or on bands as narrow as its holes', whose masses depend strongly on the functional, and whose real carriers often hop as small polarons."}}, "run_times": {"this_property": ["r²SCAN+rVV10 single point with band energies, 6 runs (55 atoms, 24 k-points): from 9 s (bands at 1 k-point) to 55 s (bands at 320 k-points) on 16 vCPUs (Intel Xeon), summing to 3.2 min.", "BoltzTraP2, band interpolation and Boltzmann transport (55 atoms, 4 bands, 288 irreducible k-points): 4 s on 4 vCPUs (Intel Xeon).", "Together these used 52 vCPU-minutes."]}}